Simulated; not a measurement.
{"property": "binding of a point defect to a dislocation", "host": "InP", "host_structure": "zinc-blende", "dislocation": "90° Shockley partial", "burgers_vector": "1/6⟨112⟩, 2.41 Å long", "line": "⟨110⟩", "glide_plane": "{111}", "core": "In core", "form": "glide set, with the double-period reconstruction", "defect": "Ni in place of In", "series": ["Substitutes for In, and its vacancy, at the 90° Shockley partial (In core; double period) in InP, by defect", "Ni in place of In at the dislocations of InP, by dislocation"], "definition": "The defect's energy in the perfect crystal less that at its best place found at the core, each over the same cell without it, so that a positive value means attraction. The defect is defined by the atoms added and removed, and may take any shape. The main value has the Fermi level 64% of the way up each method's own gap, which is about as near to the middle as the clean cores stay neutral in HSE06, and on each side the charge that HSE06 makes stable there, among those found. The cores' own bands keep their filling.", "cell": "A periodic cell of 576 atoms, 16.7 Å long along the line, has two straight dislocations of opposite sign, joined by a ribbon of intrinsic stacking fault. Each lies 20 Å from the nearest other, and the cell was strained to cancel its mean stress, except along the line. The two cores are chemically unlike, and can carry opposite charges, which shifts each one's electrostatic potential. One dislocation takes the defect.", "method": "Plane-wave PAW DFT in our DFT code, at 0 K, with no vibrations or spin–orbit coupling. Every run has a cutoff of 330 eV (the middle of its fade, and below the program's default for many elements) and Gaussian smearing of 0.01 eV. r²SCAN relaxed the structures, at its own lattice. The values in HSE06 and a dielectric-dependent r²SCAN hybrid (10.3% exact exchange, which is 1/ε∞ in r²SCAN) are single points on those. Each supercell's energy follows our DFT code's search for lower electronic states, magnetic ones included. The reference is a perfect supercell of 576 atoms with the same length along the line. Forces are under 0.02 eV/Å, at the k-point (¼, ¼, ¼). Charged cells have Kumagai and Oba's correction, with r²SCAN's static permittivity (a mean of 12.7), and the two cells are aligned by the potential at the atoms farthest from the cores. A charge counts only where our own test finds its carriers bound to the defect, and not spread through the cell or along a core. A carrier that only a hybrid's own relaxation would trap is missed.", "search": "At the core the learned potential PET-OMat made 64 relaxations, from unlike sites and from random leaps. At each charge of the main search another learned potential relaxed 44 starts. DFT relaxed 22 structures: the lowest of those and some sites picked for their strain or bonding, and at other charges its own lowest and some with a bond opened, and some for their likeness to the crystal's best. The perfect crystal was searched likewise, with 4 in DFT.", "known_errors": "This kind of calculation missed its small check against measurements. In Si, r²SCAN binds neutral O 44% and neutral B 90% more strongly than measured, and neutral Au 53% more weakly, though measurements average over sites. A weaker check of sites, mostly against images of nitride alloys, passed with 9 of 10: in eight cases in GaN, AlN and diamond (four from one experiment) r²SCAN puts the solute on the observed side of the core, as its size alone would, and in GaN it picks the dislocation that gathers more Al, but not the one that gathers more Mg. Binding energies in other hosts, and the charge levels, are unchecked. In 15 repeats, a cell with 1.8 times the atoms changed r²SCAN's binding by 0.025 eV (3%) on average, and by up to 0.08 eV (20%) for a charged dopant in GaAs. In 5, a longer line changed it by 0.016 eV (1%) on average. In 29 random cases, two searches from different seeds, one twice as wide and neither with exchanges of atoms, gave main values within 0.05 eV in 25. For a vacancy and an interstitial in SiC they differed by 0.6 and 0.7 eV (19 and 66%). In 6 cases the energy at some charge differed by over 0.1 eV, so the other charges and the levels are less sure. On 67 bindings in 14 semiconductors, r²SCAN in VASP differed by 0.024 eV (2%) on average, and at most by 0.18 eV (43%), for Cu in InP. That leaves out five in which VASP ended in another spin state, and those in which it gave no value. In 58 tests of r²SCAN, PBEsol and RPBE on small cells, these settings gave forces within 0.5% of those at 600 eV with the default cores.", "doubts": ["A charged defect's binding here includes the electrostatic potential of a charged line, which depends on the distance to the other core, and in a real crystal on its screening."], "charge": {"at_the_core": 2, "in_the_perfect_crystal": -1}, "binding_energy_eV": {"r²SCAN": 0.62, "HSE06": 0.73, "dielectric-dependent r²SCAN hybrid": 0.38}, "agreement": "All find attraction. They span 0.35 eV, or 61% of their mean size.", "by_charge": {"+3": {"r²SCAN at the core": "3 P + 1 In at 2.14–2.67 Å, 0.0 μB, but not stable while the clean core is neutral, so the core itself may hold these carriers", "r²SCAN in the perfect crystal": "not calculated"}, "+2": {"r²SCAN at the core": "3 P at 2.20–2.29 Å, 1.0 μB", "r²SCAN in the perfect crystal": "not calculated"}, "+1": {"r²SCAN at the core": "3 P at 2.19–2.28 Å, 2.0 μB", "r²SCAN in the perfect crystal": "leaves holes in a band"}, "0": {"r²SCAN at the core": "3 P at 2.19–2.28 Å, 1.0 μB", "r²SCAN in the perfect crystal": "4 P at 2.29–2.30 Å, 3.0 μB", "binding_eV": {"r²SCAN": 0.95, "HSE06": 1.3}}, "−1": {"r²SCAN at the core": "4 P at 2.27–2.29 Å, 2.0 μB, and metastable, as freeing carriers to a band gains 0.41 eV", "r²SCAN in the perfect crystal": "4 P at 2.32 Å, 2.0 μB"}, "−2": {"r²SCAN at the core": "not calculated", "r²SCAN in the perfect crystal": "4 P at 2.26–2.29 Å, 1.0 μB, and metastable, as freeing carriers to a band gains 0.19 eV"}}, "charge_levels": {"about": "Transitions between the charges that count, in eV above the perfect crystal's valence edge, so with no shallow, hydrogen-like ones. HSE06 has only the charges that r²SCAN makes stable in or near its gap, at the core or in the crystal. The core's are given only within the window in which the clean core stays neutral, as judged by the clean array's bands and by opening a bond to trap two carriers.", "r²SCAN": {"crystal's_gap": 1.03, "in_the_perfect_crystal": {"0/−1": 0.4}, "window": [0.54, 1.03], "at_the_core": {"+2/0": 0.63}, "binding_eV_with_the_Fermi_level_at_the_window's_ends": [0.98, 0.32]}, "HSE06": {"crystal's_gap": 1.36, "in_the_perfect_crystal": {"0/−1": 0.23}, "window": [0.82, 1.35], "at_the_core": {"+2/0": 0.9}, "binding_eV_with_the_Fermi_level_at_the_window's_ends": [0.88, 0.18]}}, "by_place": {"about": "r²SCAN's binding at each unlike place that it relaxed, with the charge 0 there and in the perfect crystal. It leaves out 1 where the defect didn't hold that charge or the other dislocation changed, which may be lower.", "columns": ["x from the core's middle (Å)", "y", "the clean site's volume (% over the crystal's)", "nearest atoms", "binding (eV)"], "rows": [[3.1, 1.0, 8.8, "3 P at 2.19–2.28 Å, with 1 μB, for 3 in the crystal", 0.95], [-3.6, 1.0, 7.6, "3 P at 2.19–2.28 Å, with 1 μB, for 3 in the crystal", 0.93], [-0.7, 0.9, 4.5, "3 P at 2.19–2.28 Å, with 1 μB, for 3 in the crystal", 0.9], [0.1, 1.0, 4.7, "3 P at 2.20–2.28 Å, with 1 μB, for 3 in the crystal", 0.84], [-1.4, 4.4, -4.2, "4 P at 2.26–2.30 Å", 0.37]]}, "structures_in_r²SCAN": {"about": "Of the main states. Atoms are given in Å from the guest, with z along the line, and at the core y normal to {111}. The crystal's nearest neighbours are 2.56 Å apart. A Löwdin charge depends on its basis, and suits only a comparison of the two places.", "clean_core": {"period_ang": 8.35, "in_8.35_ang_of_line": {"rings_of_3_4_5_or_7_atoms": {"5": 4, "7": 8}, "atoms_without_their_four_usual_neighbours": {"In bonded to 1 In and 3 P": 4}}, "shortest_and_longest_bonds_ang": {"In–P": [2.5, 2.69], "In–In": [2.79, 2.79]}, "least_and_greatest_bond_angle_deg": [94, 139]}, "at_the_core": {"ang_from_the_core's_middle": 1.2, "side": "the extra half-plane's (compressed)", "clean_site's_Voronoi_volume_percent_over_the_crystal's": 4.5, "clean_site's_neighbours": {"In": 1, "P": 3}, "electron's_potential_energy_at_the_clean_site_over_the_far_atoms'_eV": 0.6, "nearest_atoms": "3 P at 2.20–2.29 Å", "ang_off_its_site": 0.35, "host_atoms_that_moved_over_0.3_bonds": 0, "Lowdin_charge_e": 0.64, "moment_added_to_the_cell_muB": 1.0, "guest's_Hirshfeld_moment_muB": 0.73, "charge_correction_eV": 0.22, "atoms": ["Ni 0.00 0.00 0.00", "P 0.61 -0.82 -1.94", "P 0.24 2.22 0.30", "P -0.08 -0.87 2.12", "In -2.41 -0.02 -1.54", "In -2.65 -0.14 2.49", "In 3.23 -0.12 -1.70", "In -0.77 3.34 -1.74", "In 0.40 -3.42 -1.76", "P -3.79 -1.03 0.40", "In -0.80 3.31 2.34", "In 2.56 3.25 0.31", "In 0.24 -3.45 2.39", "P -3.12 2.43 -1.74", "In 0.43 0.04 4.40", "In 0.84 0.04 -4.46", "In 3.83 0.04 2.48"]}, "in_the_perfect_crystal": {"nearest_atoms": "4 P at 2.32 Å", "ang_off_its_site": 0.1, "host_atoms_that_moved_over_0.3_bonds": 0, "Lowdin_charge_e": 0.86, "moment_added_to_the_cell_muB": 2.0, "guest's_Hirshfeld_moment_muB": 1.29, "charge_correction_eV": 0.05, "atoms": ["Ni 0.00 0.00 0.00", "P 1.09 -0.78 1.89", "P -0.07 2.31 -0.12", "P 1.00 -0.71 -1.97", "P -2.20 -0.71 -0.12", "In 3.51 0.00 2.01", "In -1.21 3.35 1.92", "In 2.27 3.35 -0.08", "In -0.01 0.00 4.05", "In 1.16 -3.32 2.02", "In -3.57 0.01 1.92", "In 3.45 0.01 -2.13", "In 1.13 -3.27 -2.12", "In -2.41 -3.27 -0.08", "In -3.60 0.02 -2.12", "In -1.22 3.38 -2.13", "In -0.03 0.02 -4.18"]}}, "run_times": ["r²SCAN relaxation of the host alone in the dipole's cell, with a search for lower electronic states, in our DFT code (576 atoms): 53 s on one H100.", "a search of a defect's sites and shapes, with the learned potential PET-OMat, 2 runs (576 atoms): 121 to 192 s each on 16 vCPUs (AMD EPYC).", "r²SCAN relaxation of the defect in the dipole's cell, with a search for lower electronic states, in our DFT code, 22 runs (576 atoms): 107 to 258 s each on one H100.", "relaxations with a learned potential, and not DFT, 8 runs (576 atoms): 3 to 19 s each on one shared H100.", "r²SCAN relaxation of the host after the guest has left, in the dipole's cell, with a search for lower electronic states, in our DFT code (576 atoms): 69 s on one H100.", "HSE06 single point of the defect in the dipole's cell, with a search for lower electronic states, in our DFT code, 4 runs (576 atoms): 309 to 1,473 s each on one H100.", "HSE06 single point of the host alone in the dipole's cell, with a search for lower electronic states, in our DFT code (576 atoms): 114 s on one H100.", "r²SCAN relaxation of carriers that the clean core traps, in the dipole's cell, with a search for lower electronic states, in our DFT code (576 atoms): 54 s on one H100.", "HSE06 single point of carriers that the clean core traps, in the dipole's cell, with a search for lower electronic states, in our DFT code (576 atoms): 113 s on one H200.", "r²SCAN relaxation of carriers that the clean core traps, in the dipole's cell, with a search for lower electronic states, in our DFT code (576 atoms): 85 s on one H200.", "dielectric-dependent r²SCAN hybrid single point of the defect in the dipole's cell, with a search for lower electronic states, in our DFT code (576 atoms): 335 s on one H100.", "dielectric-dependent r²SCAN hybrid single point of the host alone in the dipole's cell, with a search for lower electronic states, in our DFT code (576 atoms): 139 s on one H200.", "r²SCAN relaxation of the host alone in the perfect supercell, with a search for lower electronic states, in our DFT code (576 atoms): 46 s on one H100.", "r²SCAN relaxation of the defect in the perfect supercell, with a search for lower electronic states, in our DFT code, 4 runs (576 atoms): 111 to 157 s each on one H100.", "HSE06 single point of the defect in the perfect supercell, with a search for lower electronic states, in our DFT code, 3 runs (576 atoms): 194 to 561 s each on one H100.", "HSE06 single point of the host alone in the perfect supercell, with a search for lower electronic states, in our DFT code (576 atoms): 111 s on one H200.", "dielectric-dependent r²SCAN hybrid single point of the defect in the perfect supercell, with a search for lower electronic states, in our DFT code (576 atoms): 367 s on one H100.", "dielectric-dependent r²SCAN hybrid single point of the host alone in the perfect supercell, with a search for lower electronic states, in our DFT code (576 atoms): 148 s on one H200."]}